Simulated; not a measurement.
{"series": "Knocking atoms off bare amorphous HfO₂, then modified (O replaced by 2 F: 1 in the cell, or 0.8 per nm²), along the normal", "what_changes": "the kicked atoms", "about": "These values are gathered from the members' own records, and the series may have further members that aren't given here. A pair of members is compared in the methods that have both. The methods disagree on it if two put it in opposite orders, each by more than any stated margin, and it's otherwise too close to tell if one is within that margin. Signs are counted likewise. A percentage is null where the mean size is within the margin. Agreement between methods doesn't show that they're right.", "quantities": [{"quantity": "the least kick that takes it off, in eV", "methods_and_checks": ["Molecular dynamics in r²SCAN in VASP, on few k-points, with each threshold found to within 3%. Where surfaces are compared, each has one site, chosen for its few bonds to the host, and beside a foreign atom if any is. It needn't be the easiest site. A group's atoms all get the same velocity, and the threshold for a recoil of just one of them could be quite different. A sample was searched again in other functionals. Three thresholds in r²SCAN were checked against electron-beam damage. A threshold's largest part is the energy to free an atom, which was checked by 24 elements' cohesive energies, without zero-point or spin–orbit terms. In r²SCAN those are a mean of 0.36 eV (6%) off, and the differences between elements 0.51 eV (25%), of which 94% have the right sign. The three thresholds meet the marks that were set beforehand, and those differences miss theirs, of 20%. Neither check has a surface of this sort, so it's unchecked."], "members": [{"member": "F from atom 93, with 2 bonds to Hf", "note": "Its own record lists doubts.", "r²SCAN": 9.08}, {"member": "Hf from atom 81, with 6 bonds to F and O", "note": "HfFO₂ leaves. Its own record lists doubts.", "r²SCAN": 19.1}, {"member": "HfF from atom 72, with 7 bonds to Hf and O", "note": "The search was stopped unfinished, for want of computing time. A kick of 38.44 eV didn't take the Hf off. It probably has to squeeze past another atom. Its own record lists doubts."}, {"member": "HfF from atom 81, with 6 bonds to Hf and O", "note": "HfFO₂ leaves.", "r²SCAN": 19.9}]}, {"quantity": "the frozen removal energy, in eV", "methods_and_checks": ["In VASP, on few k-points. The energy to take the kicked atoms far away with every atom frozen, theirs and the slab's, as single points on the r²SCAN structure. The slab and the free atoms are each neutral, and each the lowest that a few starting spins led to. The other methods start from r²SCAN's electronic states, and only rVV10 has long-range dispersion. Nothing relaxes, so it's more than a desorption energy. It can't be measured."], "members": [{"member": "F from atom 93, with 2 bonds to Hf", "note": "Its own record lists doubts.", "r²SCAN": 7.47, "r²SCAN+rVV10": 7.53, "PBEsol": 7.71, "RPBE": 7.02, "HSE06": 7.26}, {"member": "Hf from atom 81, with 6 bonds to F and O", "note": "Its own record lists doubts.", "r²SCAN": 24.62, "r²SCAN+rVV10": 24.89, "PBEsol": 24.88, "RPBE": 22.48, "HSE06": 24.52}, {"member": "HfF from atom 72, with 7 bonds to Hf and O", "note": "Its own record lists doubts.", "r²SCAN": 21.75, "r²SCAN+rVV10": 22.15, "PBEsol": 21.38, "RPBE": 18.96, "HSE06": 21.85}, {"member": "HfF from atom 81, with 6 bonds to Hf and O", "r²SCAN": 20.66, "r²SCAN+rVV10": 20.99, "PBEsol": 20.67, "RPBE": 18.31, "HSE06": 20.43}], "agreement": {"margin": 0.1, "all methods": {"on_each_member's_sign": {"agree": 4, "disagree": 0}, "on_each_pair's_order": {"agree": 6, "disagree": 0}}, "r²SCAN+rVV10 against r²SCAN": {"on_each_member's_sign": {"agree": 4, "disagree": 0}, "on_each_pair's_order": {"agree": 6, "disagree": 0}, "mean_difference": 0.265, "mean_absolute_difference_as_percent_of_the_mean_size": 1.4, "mean_absolute_difference_in_changes_between_members_as_percent_of_their_mean_size": 2.1}, "PBEsol against r²SCAN": {"on_each_member's_sign": {"agree": 4, "disagree": 0}, "on_each_pair's_order": {"agree": 6, "disagree": 0}, "mean_difference": 0.035, "mean_absolute_difference_as_percent_of_the_mean_size": 1.2, "mean_absolute_difference_in_changes_between_members_as_percent_of_their_mean_size": 4.0}, "RPBE against r²SCAN": {"on_each_member's_sign": {"agree": 4, "disagree": 0}, "on_each_pair's_order": {"agree": 6, "disagree": 0}, "mean_difference": -1.93, "mean_absolute_difference_as_percent_of_the_mean_size": 10.4, "mean_absolute_difference_in_changes_between_members_as_percent_of_their_mean_size": 13.8}, "HSE06 against r²SCAN": {"on_each_member's_sign": {"agree": 4, "disagree": 0}, "on_each_pair's_order": {"agree": 6, "disagree": 0}, "mean_difference": -0.11, "mean_absolute_difference_as_percent_of_the_mean_size": 0.9, "mean_absolute_difference_in_changes_between_members_as_percent_of_their_mean_size": 2.1}}}]}